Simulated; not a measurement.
{"material": "amorphous Fe₆₉B₂₆Ta₅", "nominal_atomic_percent": {"B": 26.0, "Fe": 69.0, "Ta": 5.0}, "how_its_cells_were_made": "The learned potential PET-OMat-S 1.0 cooled 4 melts of about 100 atoms (starting temperature 2500 to 2700 K) at 67 to 73 K/ps, with its pressure corrected to DFT's, to 45% of their starting temperature, and then to 300 K in a few ps. VASP, in r²SCAN at one k-point, with collinear spin from a ferromagnetic start, then relaxed each glass's atoms and volume at 0 K. So fast a quench leaves more disorder than a real glass has, and the composition may really crystallise or unmix.", "cell": "Number 1 of 4. One cell's values scatter about the glass's.", "atoms_in_the_cell": {"B": 25, "Fe": 67, "Ta": 5}, "structure": {"method": "A learned potential's quench, relaxed in r²SCAN by VASP.", "cubic_cell_side_angstrom": 10.016, "positions_angstrom": {"B": [[8.4, 1.47, 8.91], [3.72, 5.78, 8.33], [9.93, 1.71, 3.74], [4.96, 9.24, 6.1], [8.86, 8.17, 9.26], [0.85, 6.95, 5.79], [3.27, 5.71, 1.38], [0.27, 8.57, 3.89], [8.47, 5.82, 3.63], [5.48, 3.18, 4.1], [1.18, 3.45, 6.14], [7.11, 8.71, 3.84], [0.16, 4.95, 8.6], [6.54, 9.5, 0.72], [6.48, 6.57, 6.05], [1.2, 8.64, 2.38], [7.33, 3.74, 1.54], [6.97, 5.66, 9.31], [8.6, 9.04, 6.64], [8.69, 3.24, 6.24], [1.48, 8.63, 8.1], [2.17, 2.5, 9.12], [3.81, 5.17, 6.67], [4.65, 2.23, 1.13], [3.55, 9.99, 3.27]], "Fe": [[6.73, 2.55, 8.2], [3.38, 0.49, 5.29], [2.43, 6.92, 7.08], [3.95, 3.14, 5.63], [0.01, 2.76, 7.96], [2.95, 7.81, 9.31], [9.66, 9.86, 8.16], [0.81, 9.11, 6.14], [2.04, 4.32, 7.8], [4.94, 8.66, 3.97], [2.31, 4.55, 2.85], [6.61, 6.7, 3.95], [6.79, 8.57, 5.85], [4.81, 6.15, 0.1], [6.49, 3.21, 6.01], [0.18, 1.56, 5.82], [3.3, 8.21, 1.79], [5.84, 3.85, 0.04], [5.28, 7.45, 7.98], [8.48, 9.86, 0.32], [7.89, 5.15, 5.57], [8.02, 1.13, 6.66], [4.05, 6.38, 3.24], [1.52, 0.35, 3.82], [4.79, 9.02, 9.86], [4.98, 0.28, 1.87], [1.9, 2.59, 4.5], [9.82, 3.87, 4.26], [6.68, 1.56, 0.34], [5.81, 5.16, 7.48], [4.3, 1.35, 9.25], [0.1, 5.15, 6.49], [0.73, 8.56, 0.21], [0.19, 1.51, 0.06], [5.2, 5.04, 4.91], [1.14, 2.56, 2.25], [5.07, 1.26, 6.98], [7.1, 5.78, 1.48], [8.8, 9.86, 4.52], [3.39, 9.29, 7.35], [7.02, 7.64, 9.92], [7.76, 7.06, 7.67], [4.98, 4.41, 2.28], [5.91, 7.95, 1.99], [9.21, 6.18, 9.94], [3.23, 3.64, 0.57], [9.91, 0.21, 2.17], [4.48, 7.12, 5.79], [4.22, 3.49, 8.16], [7.38, 0.18, 2.48], [2.43, 1.86, 7.04], [3.76, 2.2, 3.15], [8.04, 2.24, 4.43], [8.16, 4.62, 7.86], [2.27, 5.22, 5.2], [6.22, 2.3, 2.46], [8.74, 2.32, 2.03], [8.43, 3.63, 9.89], [1.9, 0.44, 8.77], [1.38, 6.62, 1.74], [0.47, 6.23, 3.92], [0.12, 7.15, 7.84], [8.79, 7.42, 5.19], [9.49, 4.87, 2.02], [7.25, 4.21, 3.48], [1.95, 5.79, 9.67], [0.83, 3.81, 0.23]], "Ta": [[6.77, 9.69, 8.32], [5.92, 0.86, 4.59], [2.5, 0.64, 1.19], [8.79, 7.77, 2.28], [2.48, 7.98, 4.37]]}}, "density": {"method": "The volume that VASP's r²SCAN gave after the learned potential's quench.", "known_error": "Against 31 measured amorphous metals it was 3% high on average, and its root-mean-square error in a change was 9%.", "g_per_cm3": 8.13}}